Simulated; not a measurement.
{"formula": "LaCo4B", "space_group": "P6/mmm", "property": "magnetic moments under pressure", "method": {"name": "r²SCAN, from cells of slightly less and more volume with the shape and atoms relaxed, at 0 K", "program": "dft", "known_error": "In our tests of r²SCAN on three strongly magnetic metals, the net moment's fall with pressure was within 12% of the measured one in two of them, but three times too small in YFe₂, and in 29 crystals whose d ln m/d ln V was 1 or more, another meta-GGA found no magnetic order in half, and typically differed by a factor of two in the rest."}, "notes": ["The remaining notes are on the crystal's structure and ground state.", "r²SCAN puts the magnetic metals Cr, Fe and Co too low in energy beside many of their compounds, so one that has been made can seem unstable, most of all where that element is among its competing phases.", "r²SCAN can give a metal moments that are too large, or that the real one lacks, and can choose the wrong order."], "caution": "Some of these results are doubtful; see the notes after them.", "values": {"log_moment_slope_with_log_volume": 2.45, "hydrostatic_bulk_modulus_GPa": 127}, "structure": {"cell": {"a": 5.16, "c": 6.766}, "sites": [["La", "1a", 0, 0, 0], ["La", "1b", 0, 0, 0.5], ["Co", "2c", "1/3", "2/3", 0], ["Co", "6i", 0.5, 0, 0.2888], ["B", "2d", "1/3", "2/3", 0.5]], "relaxed_in": "r²SCAN", "starting_structure": "a calculated one from the Materials Project"}, "ground_state": {"method": "r²SCAN", "program": "dft", "energy_above_hull_meV_per_atom": 96, "magnetic_order": "ferromagnetic"}, "notes_on_the_results": {"notes": ["With 2% less and more volume (steps of 0.02 in ln V), and the shape and atoms relaxed, in the same magnetic order, the pressure changes by +2.45 and −2.64 GPa, which is a bulk modulus of 127 GPa. Each 1% of volume changes a by 0.31% and c by 0.39%.", "The integral of the spin density's size, which is 1.04 μB per atom, changes by −5.74% when squeezed and by +4.06% when stretched, so d ln m/d ln V is 2.45. The net moment changes by −0.229 and +0.144 μB per formula unit.", "Its elastic constants didn't settle whether the structure is mechanically stable, and these results are for it with its symmetry kept.", "The remaining notes are on the crystal's structure and ground state.", "A distortion to a lower symmetry strains the crystal by up to 1.4% and shifts atoms by up to 0.03 Å, which is averaged out in the structure that is given."]}, "run_times": {"this_property": ["r²SCAN relaxation in a fixed cell, 8 runs (12 atoms, 600 k-points, spin-polarised): from 28 s (1 step) to 66 s (4 steps) on 16 vCPUs (AMD EPYC), summing to 7.3 min."]}}